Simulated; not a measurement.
{"series": "Responses to fields and strains: AlN with n Mg on cation sites and n Zr on cation sites, in a cell of 48 formula units, as a film at -1% strain", "what_changes": "the number n", "about": "These values are gathered from the members' own records, and the series may have further members that aren't given here. A pair of members is compared in the methods that have both. The methods disagree on it if two put it in opposite orders, each by more than any stated margin, and it's otherwise too close to tell if one is within that margin. Signs are counted likewise. A percentage is null where the mean size is within the margin. Agreement between methods doesn't show that they're right.", "quantities": [{"quantity": "the wurtzite phase's static permittivity along c", "methods_and_checks": ["DFT, for one domain at 0 K, from structures that the learned potential PET-MAD proposed. Each functional has its own relaxations. Against measurements, the static permittivity of stress-free cells in r²SCAN+rVV10 had errors of −35 to +15% (9 values) in AlN and its alloys."], "members": [{"member": "n = 0 (Al48N48)", "r²SCAN+rVV10": 8.97, "r²SCAN": 9.0, "PBEsol": 9.59, "LDA": 9.34}, {"member": "n = 4 (Al40Mg4Zr4N48)", "r²SCAN+rVV10": 10.82, "r²SCAN": 10.86, "PBEsol": 11.61, "LDA": 11.33}, {"member": "n = 8 (Al32Mg8Zr8N48)", "r²SCAN+rVV10": 12.27, "r²SCAN": 12.27, "PBEsol": 13.14, "LDA": 12.94}], "agreement": {"margin": 0.05, "all methods": {"on_each_member's_sign": {"agree": 3, "disagree": 0}, "on_each_pair's_order": {"agree": 3, "disagree": 0}}, "r²SCAN against r²SCAN+rVV10": {"on_each_member's_sign": {"agree": 3, "disagree": 0}, "on_each_pair's_order": {"agree": 3, "disagree": 0}, "mean_difference": 0.0233, "mean_absolute_difference_as_percent_of_the_mean_size": 0.2, "mean_absolute_difference_in_changes_between_members_as_percent_of_their_mean_size": 1.2}, "PBEsol against r²SCAN+rVV10": {"on_each_member's_sign": {"agree": 3, "disagree": 0}, "on_each_pair's_order": {"agree": 3, "disagree": 0}, "mean_difference": 0.76, "mean_absolute_difference_as_percent_of_the_mean_size": 7.1, "mean_absolute_difference_in_changes_between_members_as_percent_of_their_mean_size": 7.6}, "LDA against r²SCAN+rVV10": {"on_each_member's_sign": {"agree": 3, "disagree": 0}, "on_each_pair's_order": {"agree": 3, "disagree": 0}, "mean_difference": 0.517, "mean_absolute_difference_as_percent_of_the_mean_size": 4.8, "mean_absolute_difference_in_changes_between_members_as_percent_of_their_mean_size": 9.1}}}, {"quantity": "the wurtzite phase's e33, in C/m²", "methods_and_checks": ["DFT, for one domain at 0 K, from structures that the learned potential PET-MAD proposed. Each functional has its own relaxations. Against measurements, the constants e of stress-free cells in r²SCAN+rVV10 had errors of −13 to +24% (14 values) in AlN and its alloys."], "members": [{"member": "n = 0 (Al48N48)", "r²SCAN+rVV10": 1.34, "r²SCAN": 1.29, "PBEsol": 1.4, "LDA": 1.46}, {"member": "n = 4 (Al40Mg4Zr4N48)", "r²SCAN+rVV10": 1.69, "r²SCAN": 1.64, "PBEsol": 1.77, "LDA": 1.85}, {"member": "n = 8 (Al32Mg8Zr8N48)", "r²SCAN+rVV10": 2.07, "r²SCAN": 2.0, "PBEsol": 2.17, "LDA": 2.28}], "agreement": {"margin": 0.015, "all methods": {"on_each_member's_sign": {"agree": 3, "disagree": 0}, "on_each_pair's_order": {"agree": 3, "disagree": 0}}, "r²SCAN against r²SCAN+rVV10": {"on_each_member's_sign": {"agree": 3, "disagree": 0}, "on_each_pair's_order": {"agree": 3, "disagree": 0}, "mean_difference": -0.0567, "mean_absolute_difference_as_percent_of_the_mean_size": 3.3, "mean_absolute_difference_in_changes_between_members_as_percent_of_their_mean_size": 2.7}, "PBEsol against r²SCAN+rVV10": {"on_each_member's_sign": {"agree": 3, "disagree": 0}, "on_each_pair's_order": {"agree": 3, "disagree": 0}, "mean_difference": 0.08, "mean_absolute_difference_as_percent_of_the_mean_size": 4.7, "mean_absolute_difference_in_changes_between_members_as_percent_of_their_mean_size": 5.5}, "LDA against r²SCAN+rVV10": {"on_each_member's_sign": {"agree": 3, "disagree": 0}, "on_each_pair's_order": {"agree": 3, "disagree": 0}, "mean_difference": 0.163, "mean_absolute_difference_as_percent_of_the_mean_size": 9.6, "mean_absolute_difference_in_changes_between_members_as_percent_of_their_mean_size": 12.3}}}, {"quantity": "the wurtzite phase's d33 with its plane clamped, in pm/V", "methods_and_checks": ["DFT, for one domain at 0 K, from structures that the learned potential PET-MAD proposed. Each functional has its own relaxations. Against measurements, the constants d of stress-free cells in r²SCAN+rVV10 had errors of −22 to +28% (9 values) in AlN and its alloys."], "members": [{"member": "n = 0 (Al48N48)", "r²SCAN+rVV10": 3.23, "r²SCAN": 3.13, "PBEsol": 3.67, "LDA": 3.65}, {"member": "n = 4 (Al40Mg4Zr4N48)", "r²SCAN+rVV10": 5.11, "r²SCAN": 4.95, "PBEsol": 5.83, "LDA": 5.85}, {"member": "n = 8 (Al32Mg8Zr8N48)", "r²SCAN+rVV10": 8.02, "r²SCAN": 7.72, "PBEsol": 9.27, "LDA": 9.38}], "agreement": {"margin": 0.05, "all methods": {"on_each_member's_sign": {"agree": 3, "disagree": 0}, "on_each_pair's_order": {"agree": 3, "disagree": 0}}, "r²SCAN against r²SCAN+rVV10": {"on_each_member's_sign": {"agree": 3, "disagree": 0}, "on_each_pair's_order": {"agree": 3, "disagree": 0}, "mean_difference": -0.187, "mean_absolute_difference_as_percent_of_the_mean_size": 3.4, "mean_absolute_difference_in_changes_between_members_as_percent_of_their_mean_size": 4.2}, "PBEsol against r²SCAN+rVV10": {"on_each_member's_sign": {"agree": 3, "disagree": 0}, "on_each_pair's_order": {"agree": 3, "disagree": 0}, "mean_difference": 0.803, "mean_absolute_difference_as_percent_of_the_mean_size": 14.7, "mean_absolute_difference_in_changes_between_members_as_percent_of_their_mean_size": 16.9}, "LDA against r²SCAN+rVV10": {"on_each_member's_sign": {"agree": 3, "disagree": 0}, "on_each_pair's_order": {"agree": 3, "disagree": 0}, "mean_difference": 0.84, "mean_absolute_difference_as_percent_of_the_mean_size": 15.4, "mean_absolute_difference_in_changes_between_members_as_percent_of_their_mean_size": 19.6}}}, {"quantity": "the wurtzite phase's thickness coupling kt², in %", "methods_and_checks": ["DFT, for one domain at 0 K, from structures that the learned potential PET-MAD proposed. Each functional has its own relaxations. Against measurements, the coupling of stress-free cells in r²SCAN+rVV10 had errors of −4 to +94% (7 values) in AlN and its alloys."], "members": [{"member": "n = 0 (Al48N48)", "r²SCAN+rVV10": 5.2, "r²SCAN": 4.8, "PBEsol": 5.7, "LDA": 6.1}, {"member": "n = 4 (Al40Mg4Zr4N48)", "r²SCAN+rVV10": 8.3, "r²SCAN": 7.8, "PBEsol": 9.1, "LDA": 9.7}, {"member": "n = 8 (Al32Mg8Zr8N48)", "r²SCAN+rVV10": 13.2, "r²SCAN": 12.4, "PBEsol": 14.7, "LDA": 15.7}], "agreement": {"margin": 0.15, "all methods": {"on_each_member's_sign": {"agree": 3, "disagree": 0}, "on_each_pair's_order": {"agree": 3, "disagree": 0}}, "r²SCAN against r²SCAN+rVV10": {"on_each_member's_sign": {"agree": 3, "disagree": 0}, "on_each_pair's_order": {"agree": 3, "disagree": 0}, "mean_difference": -0.567, "mean_absolute_difference_as_percent_of_the_mean_size": 6.4, "mean_absolute_difference_in_changes_between_members_as_percent_of_their_mean_size": 5.0}, "PBEsol against r²SCAN+rVV10": {"on_each_member's_sign": {"agree": 3, "disagree": 0}, "on_each_pair's_order": {"agree": 3, "disagree": 0}, "mean_difference": 0.933, "mean_absolute_difference_as_percent_of_the_mean_size": 10.5, "mean_absolute_difference_in_changes_between_members_as_percent_of_their_mean_size": 12.5}, "LDA against r²SCAN+rVV10": {"on_each_member's_sign": {"agree": 3, "disagree": 0}, "on_each_pair's_order": {"agree": 3, "disagree": 0}, "mean_difference": 1.6, "mean_absolute_difference_as_percent_of_the_mean_size": 18.0, "mean_absolute_difference_in_changes_between_members_as_percent_of_their_mean_size": 20.0}}}, {"quantity": "the wurtzite phase's C33, in GPa", "methods_and_checks": ["DFT, for one domain at 0 K, from structures that the learned potential PET-MAD proposed. Each functional has its own relaxations. Against measurements, the stiffness of stress-free cells in r²SCAN+rVV10 had errors of −16 to +14% (19 values) in AlN and its alloys."], "members": [{"member": "n = 0 (Al48N48)", "r²SCAN+rVV10": 414.0, "r²SCAN": 413.0, "PBEsol": 383.0, "LDA": 401.0}, {"member": "n = 4 (Al40Mg4Zr4N48)", "r²SCAN+rVV10": 331.0, "r²SCAN": 331.0, "PBEsol": 304.0, "LDA": 317.0}, {"member": "n = 8 (Al32Mg8Zr8N48)", "r²SCAN+rVV10": 258.0, "r²SCAN": 259.0, "PBEsol": 234.0, "LDA": 243.0}], "agreement": {"margin": 1.5, "all methods": {"on_each_member's_sign": {"agree": 3, "disagree": 0}, "on_each_pair's_order": {"agree": 3, "disagree": 0}}, "r²SCAN against r²SCAN+rVV10": {"on_each_member's_sign": {"agree": 3, "disagree": 0}, "on_each_pair's_order": {"agree": 3, "disagree": 0}, "mean_difference": 0.0, "mean_absolute_difference_as_percent_of_the_mean_size": 0.2, "mean_absolute_difference_in_changes_between_members_as_percent_of_their_mean_size": 1.3}, "PBEsol against r²SCAN+rVV10": {"on_each_member's_sign": {"agree": 3, "disagree": 0}, "on_each_pair's_order": {"agree": 3, "disagree": 0}, "mean_difference": -27.3, "mean_absolute_difference_as_percent_of_the_mean_size": 8.2, "mean_absolute_difference_in_changes_between_members_as_percent_of_their_mean_size": 4.5}, "LDA against r²SCAN+rVV10": {"on_each_member's_sign": {"agree": 3, "disagree": 0}, "on_each_pair's_order": {"agree": 3, "disagree": 0}, "mean_difference": -14.0, "mean_absolute_difference_as_percent_of_the_mean_size": 4.2, "mean_absolute_difference_in_changes_between_members_as_percent_of_their_mean_size": 1.3}}}]}